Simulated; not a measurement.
{"formula": "Mn6O7F5", "space_group": "P1", "property": "effective masses", "method": {"name": "r²SCAN+U without spin–orbit coupling or phonons, as the bare bands' conductivity masses, averaged over each edge's carriers at 300 K", "program": "The DFT code and BoltzTraP2 26.3.1"}, "notes": ["A carrier's mass is the harmonic mean over directions.", "The distance to the next band is the least at one k-point, among the states within 0.1 eV of the edge.", "The moments are held in their order, which a real crystal may have lost at 300 K. Another order, even of nearly the same energy, can halve or double a heavy mass.", "Values are capped at 50 mₑ. A heavier mass is only rough, and the interpolation's noise can make it far too light.", "These masses can depend strongly on the U, and with the same U two codes differed by a quarter in one of our tests. Real carriers in such a crystal may hop as small polarons, which are left out.", "The remaining notes are on the crystal's structure and ground state.", "In our tests on oxides, the gap in r²SCAN with a U missed measured ones by 0.5 eV on average, and was about as often too wide as too narrow.", "r²SCAN+U can choose the wrong magnetic order, or give one to a crystal that really has none."], "caution": "Some of these results are doubtful; see the notes after them.", "structure": {"cell": {"a": 4.747, "b": 5.646, "c": 7.511, "alpha": 83.87, "beta": 85.52, "gamma": 81.77}, "sites": [["Mn", "1a", 0, 0, 0], ["Mn", "1a", 0.0057, 0.3449, 0.6627], ["Mn", "1a", 0.5068, 0.1806, 0.3281], ["Mn", "1a", 0.5013, 0.8424, 0.6594], ["Mn", "1a", 0.5304, 0.5279, 0.0031], ["Mn", "1a", 0.997, 0.6782, 0.3201], ["O", "1a", 0.3055, 0.1426, 0.5616], ["O", "1a", 0.3051, 0.8079, 0.8927], ["O", "1a", 0.3196, 0.4825, 0.2274], ["O", "1a", 0.702, 0.5446, 0.7631], ["O", "1a", 0.6975, 0.8806, 0.4293], ["O", "1a", 0.7158, 0.2208, 0.0979], ["O", "1a", 0.8355, 0.7445, 0.0969], ["F", "1a", 0.1854, 0.6449, 0.5458], ["F", "1a", 0.1792, 0.283, 0.8917], ["F", "1a", 0.2015, 0.9937, 0.2024], ["F", "1a", 0.8149, 0.3722, 0.4418], ["F", "1a", 0.8176, 0.037, 0.7852]], "relaxed_in": "r²SCAN+U (U = 1.7 eV on Mn)", "starting_structure": "a calculated one from the Materials Project"}, "values": {"electron_mass_mₑ": 13, "electron_masses_by_direction_mₑ": {"at 5° from [10−1]": 5.7, "at 20° from [101]": 22, "at 3° from the normal to the ac plane": "over 50"}, "electron_density_of_states_mass_mₑ": 12, "effective_density_of_conduction_states_at_300_K_per_cm3": 1e+21, "distance_to_the_next_conduction_band_of_its_spin_eV": 0.18, "hole_mass_mₑ": 15, "hole_masses_by_direction_mₑ": {"at 19° from the normal to the bc plane": 8.1, "at 18° from c": 18, "at 4° from the normal to the ac plane": "over 50"}, "hole_density_of_states_mass_mₑ": 9.7, "effective_density_of_valence_states_at_300_K_per_cm3": 7.6e+20, "distance_to_the_next_valence_band_of_its_spin_eV": 0.01}, "ground_state": {"method": "r²SCAN+U", "program": "dft", "energy_above_hull_meV_per_atom": 28, "magnetic_order": "antiferromagnetic"}, "notes_on_the_results": {"notes": ["Electrons: 5.66 mₑ at 5° from [10−1], 22.0 at 20° from [101] and 170 at 3° from the normal to the ac plane, with a harmonic mean of 13.2. Their density-of-states mass, with all bands and valleys, is 11.7 mₑ. At the edge's own wavevector, the next band of its spin lies 0.32 eV higher. Among the states within 0.1 eV of the edge, that vertical distance falls to about 0.18 eV.", "Holes: 8.07 mₑ at 19° from the normal to the bc plane, 17.5 at 18° from c and 51 at 4° from the normal to the ac plane, with a harmonic mean of 15.0. Their density-of-states mass, with all bands and valleys, is 9.68 mₑ. At the edge's own wavevector, the next band of its spin lies 0.07 eV lower. Among the states within 0.1 eV of the edge, that vertical distance falls to about 0.01 eV.", "The gap of these bands, 1.64 eV, is well under HSE06's, 2.98, but HSE06 can overstate the gaps of such compounds, so either may be the nearer.", "The magnetic cell is twice as large as the crystal's primitive cell. That folds the bands, so the next band can be the same one, brought from another wavevector."], "on_the_method": {"known_error": "We have no test on magnets or on bands as narrow as its electrons' and holes', whose masses depend strongly on the functional and the U, and whose real carriers often hop as small polarons."}}, "run_times": {"this_property": ["r²SCAN+U single point with band energies, 7 runs (36 atoms, 96 k-points, spin-polarised): from 43 s (bands at 1 k-point) to 3.6 min (bands at 307 k-points) on 16 vCPUs (AMD EPYC), summing to 19 min.", "BoltzTraP2, band interpolation and Boltzmann transport (36 atoms, 22 bands, 340 irreducible k-points): 10 s on 4 vCPUs (Intel Xeon).", "Together these used 5.0 vCPU-hours."]}}